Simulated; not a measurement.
{"material": "amorphous Si₂N₂O", "defect": "Cl in place of O", "method": "These results are calculated by density functional theory, in the hybrid HSE06 unless a key names another functional. The film is modelled by 6 periodic cells, with no surface, which were chosen from 32 for a low energy, a wide gap and few dangling bonds. First the learned potential PET-MAD-S 1.6 quenched 1 from the melt at about 60 K/ps, with springs to keep hot anions from pairing; learned NEP potentials quenched 5 from the melt at about 4 K/ps and a chosen density, with springs against gas molecules, and the learned PET-MAD-S 1.6 annealed those. r²SCAN then aged each by keeping whichever of over 100 local disturbances lowered it, and r²SCAN+rVV10 relaxed it to zero stress. Plain r²SCAN then relaxed its atoms once more. Each site is a random O atom of a cell. The film only relaxes about the defect, and isn't melted or annealed with it, so an impurity that was there during growth may be bonded otherwise. Our plane-wave PAW DFT code relaxed each charge at fixed volume and spin, first in r²SCAN (500 eV) from distorted starts and from the neighbouring charges' structures, and then in HSE06 (450 eV) from the best of those, at the k-point (¼, ¼, ¼), with Γ too for the band edges. Spin–orbit coupling and zero-point motion are left out. Charged cells have Kumagai and Oba's correction, and vertical levels that of Gake et al., both in our own code, with the film's dielectric constants from perturbation theory in r²SCAN, at Γ in one to three of its cells.", "known_error": "In our tests, mostly on vacancies, H and main-group guests in oxides and nitrides, a site's thermodynamic level in HSE06 moved by 0.05 eV in VASP at the same structures (root mean square), by 0.2 in a cell four times as large, and by 0.2 with 60% more starts, which moved a mean of six sites by 0.1. Most hardly moved, and a few by 1 eV or more. Those starts moved HSE06's vertical levels by 0.4 eV, and formation energies in both HSE06 and r²SCAN by 0.2, apart from two sites in Si₃N₄. Where we compared them, HSE06's gaps of such cells lay from about 1.5 eV under measured ones (SiO₂ and AlN) to about 1 over (Nb₂O₅), so whether a level near an edge is in a real film's gap isn't settled.", "check_against_measurements": "We found no measured level of an identified defect in an amorphous nitride. In HSE06, eleven vertical levels in amorphous oxides were 0.9 eV from measured absorption, photoemission and detrapping energies (root mean square), which misses our bar of 0.6, though an absorption also has the attraction that these leave out. The error in a change was 1.2 eV, against 2.1 for predicting none. HSE06's thermodynamic levels in two silicate glasses failed against redox potentials in melts: under 80% of pairs were in order, and changes were worse than predicting none. A melt compensates each charge and these cells don't, and the errors follow the defect's charge, by about 1 eV for each unit.", "definitions": "A level is the Fermi level at which two relaxed charges are equal in energy, whatever barrier lies between them. A vertical level keeps the atoms of its first charge, and has no attraction between electron and hole. Each method's edges are its own highest filled and lowest empty levels of the same cell with nothing added. They can be tail states, and they and the film's own traps can lie on the miscoordinated atoms that a fast quench leaves. U is the level at which a charge gains an electron less that at which it loses one. It is given only at sites where every carrier is on or beside the defect, so its mean needn't be the difference of the mean levels. A carrier counts as spread if under about half of it lies in a sphere of 15 atoms' volume. So small a cell can't hold a shallow, hydrogen-like state. A state with no unpaired electron is spin-restricted. Each method has its own state of each charge, which is the lowest that it found, except that one with a spread carrier has to be 0.7 eV lower to count, and one with a carrier trapped elsewhere 0.5 eV. Charges that weren't tried can be lower, as the film itself can trap further carriers. A bond is any contact within 0.45 Å of the covalent radii's sum that no third atom bridges at over 80°. Formation energies have the Fermi level at the method's own valence edge, and exchange atoms with Cl₂ molecules and O₂ molecules. They leave out what the glass itself gained, where undoing the defect shows a gain. An atom's spin or share is that in its Voronoi cell.", "charges_tried": ["+1", "0", "−1"], "site": "3 of 6", "place_angstrom": [10.34, 1.63, 4.09], "bonds_of_the_O_that_was_there_in_r2scan": "Si at 1.62, Si at 1.68 Å", "the_host_cells_atoms_by_number_of_bonds_in_r2scan": {"N": {"2": 1, "3": 42, "4": 1}, "O": {"2": 22}, "Si": {"4": 44}}, "structure_before_relaxing_made_from_the_r2scan_host": {"lattice_angstrom": [[10.882, 0.043, 0.028], [0.043, 10.531, -0.112], [0.028, -0.112, 10.928]], "positions_angstrom": {"N1": [3.54, 1.75, 7.59], "N2": [4.37, 1.35, 4.31], "N3": [6.91, 5.54, 5.62], "N4": [8.77, 7.48, 9.7], "N5": [7.25, 0.51, 3.97], "N6": [9.35, 7.92, 1.51], "N7": [2.83, 6.59, 3.69], "N8": [6.58, 8.0, 3.61], "N9": [4.87, 3.47, 5.88], "N10": [1.33, 0.74, 10.61], "N11": [2.66, 8.43, 6.0], "N12": [3.5, 10.51, 1.54], "N13": [9.22, 5.3, 0.28], "N14": [0.47, 10.29, 5.78], "N15": [8.69, 10.05, 10.65], "N16": [6.85, 6.48, 1.31], "N17": [10.92, 7.11, 3.71], "N18": [3.89, 5.09, 1.37], "N19": [2.04, 6.16, 10.32], "N20": [1.95, 9.88, 8.11], "N21": [6.34, 1.31, 6.62], "N22": [5.47, 5.63, 9.98], "N23": [1.88, 7.98, 1.6], "N24": [10.77, 5.55, 8.6], "N25": [2.93, 4.0, 3.85], "N26": [4.69, 7.68, 1.34], "N27": [8.09, 1.67, 8.77], "N28": [4.8, 7.43, 5.56], "N29": [6.72, 2.89, 4.08], "N30": [7.58, 9.65, 8.17], "N31": [2.05, 2.85, 5.73], "N32": [10.25, -0.04, 8.55], "N33": [5.35, 5.42, 3.75], "N34": [8.02, 5.11, 8.52], "N35": [9.54, 5.86, 6.01], "N36": [0.86, 2.49, 1.92], "N37": [0.3, 8.65, 10.29], "N38": [3.69, 9.12, 3.49], "N39": [1.55, 3.73, 10.6], "N40": [7.3, 3.44, 10.73], "N41": [10.88, 4.27, 4.09], "N42": [4.73, 9.72, 7.41], "N43": [5.84, 3.13, 8.7], "N44": [8.96, 3.05, 2.29], "O45": [6.29, 0.71, 10.39], "O46": [0.34, 7.77, 7.07], "O47": [1.95, 0.72, 3.89], "O48": [6.03, 8.27, 9.91], "O49": [2.86, 8.91, 10.51], "O50": [3.95, 7.26, 8.25], "O51": [1.28, 5.48, 6.0], "O52": [9.19, 1.22, 6.46], "O53": [0.64, 2.01, 7.7], "O54": [7.22, 1.41, 1.57], "O55": [8.78, 5.78, 3.1], "O56": [8.95, 8.87, 4.18], "O57": [8.04, 3.49, 6.53], "O58": [10.03, 2.57, 10.71], "O59": [1.28, 5.42, 1.89], "O60": [6.84, 9.31, 5.75], "O61": [6.55, 7.17, 7.9], "O62": [6.74, 9.43, 1.44], "O63": [3.84, 0.51, 9.84], "O64": [0.08, 9.72, 2.98], "O65": [2.2, 4.15, 8.12], "Si66": [9.97, 5.73, 4.25], "Si67": [1.35, 4.88, 9.32], "Si68": [1.69, 7.78, 10.83], "Si69": [1.44, 6.79, 2.74], "Si70": [4.1, 8.18, 6.9], "Si71": [7.39, 8.16, 8.93], "Si72": [6.05, 1.45, 4.75], "Si73": [6.26, 7.97, 1.94], "Si74": [8.14, 5.13, 6.73], "Si75": [8.88, 3.58, 0.58], "Si76": [2.27, 5.05, 0.65], "Si77": [10.57, 2.9, 3.01], "Si78": [2.83, 0.15, 0.1], "Si79": [5.19, 6.1, 0.76], "Si80": [2.08, 2.7, 7.38], "Si81": [3.43, 8.73, 1.81], "Si82": [6.05, 4.27, 4.82], "Si83": [6.04, 6.73, 4.68], "Si84": [7.97, 2.02, 7.12], "Si85": [0.76, 10.09, 9.39], "Si86": [3.78, 5.25, 3.12], "Si87": [1.28, 9.05, 6.69], "Si88": [0.08, 6.16, 6.92], "Si89": [3.43, 7.88, 4.6], "Si90": [3.47, 0.17, 8.29], "Si91": [5.33, 7.04, 9.05], "Si92": [7.73, 2.02, 2.98], "Si93": [10.62, 0.82, 7.11], "Si94": [6.78, 2.12, 9.77], "Si95": [1.5, 4.24, 4.89], "Si96": [6.36, 10.09, 7.05], "Si97": [6.67, 4.49, 9.46], "Si98": [7.17, 0.12, 0.64], "Si99": [3.39, 0.25, 3.37], "Si100": [0.43, 0.3, 4.22], "Si101": [3.54, 2.79, 4.89], "Si102": [10.03, 8.44, 3.06], "Si103": [8.55, 6.32, 1.54], "Si104": [0.7, 2.42, 0.31], "Si105": [5.05, 2.54, 7.3], "Si106": [9.27, 5.8, 9.52], "Si107": [8.68, 0.1, 9.11], "Si108": [9.56, 8.53, 10.86], "Si109": [7.42, 9.37, 4.25], "Cl110": [10.34, 1.63, 4.09]}}, "gap_in_hse06_ev": 4.23, "gap_in_r2scan_ev": 3.28, "levels": [{"charges": "+1/0", "above_valence_edge_in_hse06_ev": 2.87, "below_conduction_edge_in_hse06_ev": 1.36, "above_valence_edge_in_r2scan_ev": 1.58, "notes_on_hse06": ["Here the spin changes on the atoms beside the Cl, and hardly on the Cl itself."]}, {"charges": "0/−1", "above_valence_edge_in_hse06_ev": 2.44, "below_conduction_edge_in_hse06_ev": 1.8, "above_valence_edge_in_r2scan_ev": 2.3, "notes_on_hse06": ["Here a carrier lies mainly on the film's atoms beyond the defect's first neighbours at charge −1, in a trap that the film has anyway or that the defect made."]}, {"charges": "+1/−1", "above_valence_edge_in_hse06_ev": 2.65, "below_conduction_edge_in_hse06_ev": 1.58, "above_valence_edge_in_r2scan_ev": 1.94, "notes_on_hse06": ["Here a carrier lies mainly on the film's atoms beyond the defect's first neighbours at charge −1, in a trap that the film has anyway or that the defect made."]}], "vertical_levels": [{"from_charge": "0", "to_charge": "+1", "above_valence_edge_in_hse06_ev": 0.83, "below_conduction_edge_in_hse06_ev": 3.41}, {"from_charge": "0", "to_charge": "−1", "above_valence_edge_in_hse06_ev": 4.39, "below_conduction_edge_in_hse06_ev": -0.15, "notes_on_hse06": ["Here it lies within the conduction band."]}], "states_in_hse06": [{"charge": "+1", "unpaired_electrons": 0, "lowest_of_the_charges_tried_at_fermi_levels": "below 2.65 eV", "formation_energy_in_hse06_ev": 3.05, "formation_energy_in_r2scan_ev": 3.71, "correction_included_in_hse06_ev": 0.38, "bonds_of_the_added_Cl": "Si at 2.11, Si at 2.24 Å", "unpaired_electrons_tried_in_either_method": [0], "starts": {"HSE06": 2, "r²SCAN": 10}, "largest_force_ev_per_angstrom": 0.013, "relaxed_positions_of_atoms_that_moved_over_0.15_angstrom": {"N44": [8.92, 3.21, 2.25], "O52": [9.14, 1.1, 6.59], "O54": [7.43, 1.39, 1.53], "Si77": [10.57, 3.24, 2.8], "Si100": [0.57, 0.06, 4.3], "Cl110": [10.04, 1.67, 4.3]}}, {"charge": "0", "unpaired_electrons": 1, "carriers": "on or beside the defect", "formation_energy_in_hse06_ev": 5.92, "formation_energy_in_r2scan_ev": 5.29, "bonds_of_the_added_Cl": "Si at 2.10, Si at 2.24, Si at 2.47 Å", "atoms_with_most_spin": [{"atom": "Si100", "spin": 0.49, "from_the_added_atom_angstrom": 2.5, "bonds": "O at 1.59, O at 1.64, N at 1.73, Cl at 2.47 Å"}, {"atom": "Cl110", "spin": 0.14}, {"atom": "Si92", "spin": 0.1, "from_the_added_atom_angstrom": 2.1, "bonds": "O at 1.59, N at 1.70, N at 1.72, Cl at 2.10 Å"}], "other_minima": [{"uncorrected_energy_over_this_in_hse06_ev": -0.48, "unpaired_electrons": 1, "carriers": "some trapped elsewhere in the film"}, {"uncorrected_energy_over_this_in_hse06_ev": -0.28, "unpaired_electrons": 1, "carriers": "some trapped elsewhere in the film"}, {"uncorrected_energy_over_this_in_hse06_ev": 0.11, "unpaired_electrons": 1}], "unpaired_electrons_tried_in_either_method": [1], "starts": {"HSE06": 4, "r²SCAN": 16}, "largest_force_ev_per_angstrom": 0.009, "relaxed_positions_of_atoms_that_moved_over_0.15_angstrom": {"N5": [6.9, 0.25, 3.95], "N13": [9.24, 5.43, 0.18], "N44": [8.89, 3.52, 2.09], "O45": [6.32, 0.8, 10.52], "O54": [7.43, 1.44, 1.65], "O60": [6.94, 9.12, 5.88], "Si75": [8.88, 3.75, 0.39], "Si77": [10.47, 3.24, 2.8], "Si92": [7.81, 2.41, 2.85], "Si100": [0.55, 0.2, 4.33], "Si109": [7.34, 9.27, 4.32], "Cl110": [9.42, 1.62, 3.94]}}, {"charge": "−1", "unpaired_electrons": 0, "carriers": "some trapped elsewhere in the film", "lowest_of_the_charges_tried_at_fermi_levels": "above 2.65 eV", "formation_energy_in_hse06_ev": 8.35, "formation_energy_in_r2scan_ev": 7.6, "correction_included_in_hse06_ev": 0.27, "bonds_of_the_added_Cl": "Si at 2.10, Si at 2.26 Å", "trapped_pairs": [{"what": "a pair of electrons", "mainly_on": [{"atom": "Si92", "share": 0.55, "from_the_added_atom_angstrom": 3.5, "bonds": "O at 1.73, N at 1.87, N at 1.92 Å"}]}], "other_minima": [{"uncorrected_energy_over_this_in_hse06_ev": 0.55, "unpaired_electrons": 0, "carriers": "on or beside the defect"}, {"uncorrected_energy_over_this_in_hse06_ev": 1.02, "unpaired_electrons": 0, "carriers": "on or beside the defect"}], "unpaired_electrons_tried_in_either_method": [0, 2], "starts": {"HSE06": 3, "r²SCAN": 47}, "largest_force_ev_per_angstrom": 0.044, "relaxed_positions_of_atoms_that_moved_over_0.15_angstrom": {"N5": [6.62, 0.05, 3.98], "N8": [6.6, 7.82, 3.64], "N13": [9.31, 5.46, 0.14], "N30": [7.49, 9.73, 8.31], "N40": [7.43, 3.55, 10.58], "N44": [8.9, 3.54, 2.04], "O45": [6.4, 0.9, 10.71], "O54": [7.68, 1.35, 1.94], "O58": [10.11, 2.67, 10.57], "O60": [7.04, 9.06, 5.97], "Si72": [6.02, 1.37, 4.6], "Si75": [8.98, 3.77, 0.35], "Si77": [10.43, 3.23, 2.73], "Si92": [7.11, 2.93, 2.33], "Si98": [7.35, 0.23, 0.88], "Si100": [0.49, 0.14, 4.25], "Si106": [9.27, 5.94, 9.43], "Si109": [7.3, 9.2, 4.37], "Cl110": [9.79, 1.53, 4.06]}}]}